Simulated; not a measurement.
{"formula": "Ni3PtSi4", "space_group": "P2_1/m", "property": "vacancy", "of": {"defect": "Si vacancy", "site": ["Si", "2e", 0.676, 0.25, 0.6957], "charge": 0}, "method": {"name": "r²SCAN supercell, relaxed in a fixed cell", "program": "dft", "known_error": "In 25 pure metals the vacancy's energy was 0.3 eV from the measured one on average and up to 1.1 eV off; no alloy or metallic compound was checked, and of magnetic compounds only two oxides, whose O vacancies were 0.3 and 0.9 eV too high."}, "notes": ["It is in a supercell of 96 atoms that repeats every 10.4 Å.", "In the compound the chemical potential of Si is at most its element's, and wherever it is lower, the vacancy costs less by as much.", "An element's sites are numbered in the order in which the structure lists them.", "The values leave out spin–orbit coupling."], "structure": {"cell": {"a": 5.217, "b": 3.423, "c": 11.401, "beta": 90.28}, "sites": [["Ni", "2e", 0.0028, 0.25, 0.3506], ["Ni", "2e", 0.5063, 0.25, 0.9011], ["Ni", "2e", 0.5065, 0.25, 0.4096], ["Pt", "2e", 0.0048, 0.25, 0.8423], ["Si", "2e", 0.1781, 0.25, 0.5401], ["Si", "2e", 0.2009, 0.25, 0.0415], ["Si", "2e", 0.6632, 0.25, 0.219], ["Si", "2e", 0.676, 0.25, 0.6957]], "relaxed_in": "r²SCAN", "starting_structure": "an ordered model of a disordered alloy, made by putting other elements into a structure from the Materials Project or the Crystallography Open Database and relaxing it with the learned potential PET-OMat"}, "values": {"formation_energy_with_its_atom_put_in_its_element_eV": 1.25, "the_same_with_no_atom_moved_eV": 1.6, "element_as": "Si (space group Fd-3m)", "change_of_net_moment_muB": 0.0}, "ground_state": {"method": "r²SCAN", "program": "dft", "energy_above_hull_meV_per_atom": 6, "magnetic_order": "none"}, "notes_on_the_results": {"notes": ["Of the sites that DFT relaxed, the cheapest is Si4.", "Relaxing moves the nearest atoms: 5 Ni by 0.07 Å outwards on average; 1 Pt by 0.04 Å inwards; 2 Si by 0.09 Å inwards on average.", "A learned potential (PET-OMat) gave DFT its first guesses, and found no other low minimum by pushing the atoms around this vacancy. Also relaxed: Si3, 0.03 eV higher (its largest move is Si's 0.15 Å); Si2, 0.03 eV higher (its largest move is Si's 0.13 Å); Si1, 0.30 eV higher (its largest move is Si's 0.12 Å). Part of that comparison is only on the relaxation's coarser k-points."]}, "run_times": {"this_property": ["The learned potential PET-OMat, relaxations of a supercell with a vacancy (95 atoms, 4 defect positions): 72 s on 16 vCPUs (AMD EPYC).", "r²SCAN relaxation in a fixed cell, 5 runs (3×3×3 k-mesh, 4 steps): from 2.3 min (96 atoms) to 2.8 min (95 atoms) on 16 vCPUs (AMD EPYC), summing to 13 min.", "r²SCAN single point, 16 runs: from 24 s (16 atoms, 720 k-points) to 5.8 min (95 atoms, 120 k-points) on 16 vCPUs (AMD EPYC), summing to 55 min.", "r²SCAN single point (16 atoms, 162 k-points): 18 s on 4 vCPUs (AMD EPYC).", "Together these used 18 vCPU-hours.", "Its runs, timed or not, include those on the perfect crystal, but not any shared ones behind its element's energy."]}}